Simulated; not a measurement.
{"formula": "LaPdZnAl2", "space_group": "Imm2", "property": "electric field gradients and quadrupole couplings", "method": {"name": "r²SCAN", "program": "our DFT code", "known_error": "In our tests on 74 crystals, 83 quadrupole couplings of various elements lay typically 10% from the measured ones, and within 25% four times in five, though small ones can be far off."}, "notes": ["The gradients are for atoms at rest. Vzz is the tensor's principal value of largest size. A coupling is the size of eQVzz/h, for the isotope's tabulated quadrupole moment Q (Stone, IAEA, INDC(NDS)-0833, 2021). A site's number counts its element's sites in the structure's order.", "The gradient at Pd is what is left of large parts that cancel. In our repeats of gradients over 0.3 × 10²¹ V/m² that passed our other checks, our DFT code's and VASP's sizes differed by over a quarter at 3 of 36 sites of Pd and 12 of 55 of Pt."], "caution": "Some of these results are doubtful; see the notes after them.", "structure": {"cell": {"a": 4.341, "b": 4.38, "c": 10.638}, "sites": [["La", "2a", 0, 0, 0], ["Pd", "2a", 0, 0, 0.3716], ["Zn", "2b", 0, 0.5, 0.2424], ["Al", "2a", 0, 0, 0.6041], ["Al", "2b", 0, 0.5, 0.7515]], "relaxed_in": "r²SCAN", "starting_structure": "a calculated one from the Alexandria database"}, "values": {"sites": {"La": {"Vzz_1e21_V_per_m2": 8.41, "asymmetry": 0.27, "isotope": "139La", "quadrupole_coupling_size_MHz": 41.9, "highest_NQR_line_MHz": 8.91}, "Pd": {"Vzz_1e21_V_per_m2": 1.71, "asymmetry": 0.35, "isotope": "105Pd", "quadrupole_coupling_size_MHz": 27.3, "highest_NQR_line_MHz": 8.0}, "Zn": {"Vzz_1e21_V_per_m2": 1.74, "asymmetry": 0.71, "isotope": "67Zn", "quadrupole_coupling_size_MHz": 5.14, "highest_NQR_line_MHz": 1.43}, "Al1": {"Vzz_1e21_V_per_m2": 0.15, "asymmetry": 0.54, "Vzz_axis": "along a", "isotope": "27Al", "quadrupole_coupling_size_MHz": 0.528, "highest_NQR_line_MHz": 0.151}, "Al2": {"Vzz_1e21_V_per_m2": 1.53, "asymmetry": 0.75, "Vzz_axis": "along b", "isotope": "27Al", "quadrupole_coupling_size_MHz": 5.43, "highest_NQR_line_MHz": 1.5}}}, "ground_state": {"method": "r²SCAN", "program": "our DFT code", "energy_above_hull_meV_per_atom": 82, "magnetic_order": "none"}, "notes_on_the_results": {"notes": ["At Al1, a coarser mesh of k-points changes the gradient by 9%.", "By Löwdin's projections, Al1's p orbital along the axis of Vzz holds 0.92 electrons, and the two across it 0.81 each on average; Al2's p orbital along the axis of Vzz holds 0.76 electrons, and the two across it 0.84 each on average. These counts move charge from anions to cations, so they compare only between sites with like neighbours, and to about 0.03 electron. In our tests an imbalance of under 0.2 electron followed the gradient poorly.", "At La, Pd and Zn, a coarser mesh of k-points may change the gradient by up to a quarter, or by 0.04 × 10²¹ V/m² where it is small."]}, "run_times": {"this_property": ["Our DFT code, r²SCAN single point with electric field gradients (5 atoms, 3,840 k-points): 23 s on 16 vCPUs (AMD EPYC).", "Our DFT code, r²SCAN single point with electric field gradients (5 atoms, 1,944 k-points): 43 s on 4 vCPUs (AMD EPYC).", "Our DFT code, r²SCAN single point (5 atoms, 864 k-points): 23 s on 4 vCPUs (AMD EPYC).", "Together these used 11 vCPU-minutes."]}}